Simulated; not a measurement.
{"formula": "Ba2PaPuO6", "space_group": "P2_1/c", "property": "magnetic ordering temperature, exchange couplings and magnons", "method": {"name": "r²SCAN+U (U = 1 eV on Pu) fit to collinear orders' energies, with a classical Monte Carlo", "program": "The DFT code and UppASD 6.0.2", "known_error": "Our tests had too few crystals with such spins to give its error."}, "notes": ["These values belong to the calculated collinear order, which may well not be the real one, and another order would have others.", "The couplings are from the energies of collinear orders, with the relaxed crystal held. 17 runs were made, in cells of up to 40 atoms. The k-meshes have 16 to 36 points.", "The Curie–Weiss temperature is much rougher than an ordering temperature, and can have the wrong sign where couplings compete.", "With the same couplings, quantum spins S would have mean-field and Curie–Weiss temperatures (S + 1)/S times as large as these classical ones.", "With a U the couplings and magnons may still be too strong. Classical spins order too low, which can hide that in the temperature.", "The remaining notes are on the crystal's structure and ground state.", "Few compounds of Pa have been made, so a missing competing phase is likelier than usual.", "With spin–orbit coupling a gap in r²SCAN+U is usually too narrow, so it needn't be nearer the real one than the gap without.", "r²SCAN+U can choose the wrong magnetic order, or give one to a crystal that really has none."], "caution": "Some of these results are doubtful; see the notes after them.", "structure": {"cell": {"a": 6.269, "b": 6.268, "c": 10.858, "beta": 125.21}, "sites": [["Ba", "4e", 0.2414, 0.0254, 0.7506], ["Pa", "2a", 0, 0, 0], ["Pu", "2d", 0.5, 0, 0.5], ["O", "4e", 0.1629, 0.229, 0.4511], ["O", "4e", 0.2261, 0.7123, 0.4564], ["O", "4e", 0.3235, 0.0235, 0.2381]], "relaxed_in": "r²SCAN+U (U = 1 eV on Pu)", "starting_structure": "a guess, made by putting other elements into another crystal's structure, and relaxing or resizing it with learned potentials"}, "values": {"neel_temperature_K": null}, "ground_state": {"method": "r²SCAN+U", "program": "dft", "energy_above_hull_meV_per_atom": 0, "magnetic_order": "antiferromagnetic", "kind_of_order_is_decided_in_this_method": false}, "notes_on_the_results": {"notes": ["Because of the f moments of Pu, none of the figures below is given as a value.", "They are fitted to E = −Σ J e·e over pairs of unit vectors, so a positive J favours parallel spins. There are 6 couplings, out to 8.9 Å, which take in those of longer bonds. The fit has no separate term for one bond within that reach, at 8.87 Å, so its coupling is either missing or taken in by others. The fit misses the energies by 0.00 meV per spin, where those energies span 0.63 meV per spin. The spins are Pu 5.0 μB, by the orders' net moments. Spin–orbit coupling is left out, and the functional describes the f moments of Pu badly, so what follows may be far from the truth.", "The chief couplings in meV, each with the first atom's number of such neighbours and how their spins lie: Pu–Pu −0.11 (4 at 6.27 Å, opposed), +0.06 (2 at 6.27 Å, parallel), +0.05 (4 at 6.27 Å, opposed), −0.01 (2 at 6.27 Å, parallel), +0.04 (2 at 8.87 Å, parallel), −0.01 (2 at 8.87 Å, parallel).", "All of one atom's couplings add up to: Pu +0.38 meV. In such a sum each counts as positive where it favours this order. In the model, parallel spins lie 0.22 meV per spin above this order, with the structure held.", "Cooled in UppASD, the model ends in another collinear order, 0.02 meV per spin below this order. That gain is 7.9% of the cooled state's energy. In that state the Pu–Pu pairs at 6.27 Å that are opposed in this order have a mean cosine of 0.00, and the Pu–Pu pairs at 8.87 Å that are parallel in this order have a mean cosine of −1.00.", "In a classical Monte Carlo (UppASD) the cooled state orders at 0.87 K, against 1.6 K in mean field. That state isn't the collinear order that was calculated. The Curie–Weiss temperature is −0.23 K for these classical spins.", "The remaining notes are on the crystal's structure and ground state.", "The ground state's moments on plutonium are the spins alone, without the orbital moments that spin–orbit coupling brings. The real moments on plutonium, and their order, may be quite different, or they may vanish.", "The magnetic order is undecided, since the lowest states are too close to rank with confidence."]}, "run_times": {"this_property": ["r²SCAN+U single point, 16 runs (spin-polarised): from 63 s (20 atoms, 36 k-points) to 3.0 min (40 atoms, 18 k-points) on 16 vCPUs, summing to 32 min.", "r²SCAN+U single point (20 atoms, 36 k-points, spin-polarised): 2.0 min on 4 vCPUs (Intel Xeon).", "UppASD, classical Heisenberg Monte Carlo temperature scan with the model's ground state (2 spins and 16 couplings per cell, supercells of some thousands of spins): 35 s on 16 vCPUs (Intel Xeon).", "Together these used 8.8 vCPU-hours."]}}